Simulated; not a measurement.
{"film": "amorphous In–Ga–Zn oxide (In:Ga:Zn = 2:1:1)", "defect": "an oxygen vacancy", "method": "Plane-wave PAW DFT in VASP 6.6.1, with the potentials In_d, Ga_d_GW, Zn, O and H, at 450 eV, in a periodic amorphous cell of about 72 metal atoms, made self-consistent at the one k-point (¼, ¼, ¼). Each run begins with a rough one in PBEsol, which in a charged cell gives a BRMIX warning, as it starts from neutral atoms. Every run is a single point at a structure that r²SCAN relaxed in our DFT code, in a cell that a learned potential had quenched. A defect's structure is a minimum from a search about one site. It needn't be the lowest there, nor its charge the stable one. The cell has one defect for about 100 O, and a uniform background cancels any charge. Its O are matched to the perfect film's by the least movement, which also names any vacant site, and a distance from the defect is from the nearest of that site and its H. r²SCAN and LAK are meta-GGAs, and HSE06 is a screened hybrid. A hyperfine coupling, as ESR or ENDOR sees it, is between the cell's one unpaired electron and a nucleus, with the atoms at rest, scalar relativity and no spin–orbit coupling. It has an isotropic (Fermi contact) part and a dipolar one, and its principal values include both. The core's polarisation is included for O, and left out for the metals. The nuclear g-factors are 5.586 for ¹H, −0.758 for ¹⁷O, 1.231 for ¹¹⁵In, 1.344 for ⁶⁹Ga and 0.350 for ⁶⁷Zn, from PySCF's table. An atom's spin is that within its own sphere, so the atoms' spins add up to less than one, and H's small sphere holds only about 37% of a neutral H atom's. The spread is the share of the atoms over which the spin lies, by the participation ratio of their spins' sizes. The pattern's standard deviation is that in field of all the ESR lines together, resolved splittings included, from the couplings of all the cell's In, Ga and H, taken as those isotopes, over all directions, at a g of 2 and in a much greater field. It isn't one line's width, and where one nucleus gives most of it, ESR may see separate lines. In, Ga and Zn count as bonded to O within 2.65, 2.35 and 2.5 Å, and to H within 2.45, 2.2 and 2.25, and H to O within 1.3.", "film's_making": "The film is modelled by 8 cubic, periodic and stoichiometric cells of 171 atoms, with no surface and no hydrogen of their own. A learned potential cooled each from a melt, at 10 K/ps from 1,900 to 700 K, at no pressure. r²SCAN relaxed the cells to zero pressure, though a cube keeps a shear stress of about 1 GPa, and aged them: it put a vacancy (neutral, and +2) or a proton at each O, or a hydride beside each metal atom, relaxed, undid that and relaxed again, and kept any form that was over 0.04 eV lower with no O–O or metal–metal bond. A wider search can still find lower ones. A sputtered or ALD film isn't made so, and its structure may differ.", "known_errors": "Such a form is almost never the stable one, and many sites have none. Of about 2,100, 99% lay over the mean of the two neighbouring charges in HSE06, and a neutral H atom by 1.7 to 3.2 eV. In eight small radicals in r²SCAN, each element's largest principal values were on average within 3% of those of PySCF with all electrons. In another, whose spin lies in a p orbital of O, r²SCAN's isotropic part there was 50% too large, and HSE06's 4%. At a Zn with spin in its d shell, the core's term that is left out can exceed the isotropic coupling. In six defects' cells in r²SCAN, four k-points moved the largest isotropic coupling by at most 3%, though in three the gap closed, so a larger cell, which wasn't tried, might not hold the electron so. LAK's and HSE06's values are at r²SCAN's structure, and would differ at their own. No second code has repeated a film.", "lab_check": "Against the largest principal values at ten nuclei, of interstitial Zn in ZnSe, H in CaF₂, muonium in MgO and the radicals ZnH, GaO and InO, HSE06's median miss was 5%, with eight within 30%, which passes our bars of 15% and three quarters. r²SCAN's was 5%, and LAK's 6%. But the only Ga and In among them, in GaO and InO, were 46 and 68% too small in HSE06, 30 and 44% in r²SCAN, and 10 and 12% in LAK. We found no measured coupling of a vacancy, or in a film.", "series": "Hyperfine couplings: oxygen vacancies in amorphous In–Ga–Zn oxide (In:Ga:Zn = 2:1:1)", "cell": {"name": "cell 6, site 131", "atoms_with_no_defect": "In36 Ga18 Zn18 O99", "side_Å": 13.0, "film's_density_g/cm³": 6.1}, "charge": "+1", "metals_about_the_vacant_site_in_the_perfect_film": "In3", "atoms_within_4_Å_of_the_defect_or_described_below,_by_their_numbers_in_this_cell,_xyz_in_Å": "the vacant site: 0.00 0.00 0.00; In 25: -1.61 -0.62 -0.60; In 18: 0.13 2.09 -0.38; In 31: 0.27 -0.37 2.27; O 150: -1.62 -0.69 1.52; O 117: -0.08 -2.31 -0.44; O 142: 1.13 1.51 1.41; O 145: 2.19 -1.05 1.78; O 158: -1.76 2.01 -1.43; O 141: 1.50 1.71 -2.01; In 16: 1.95 -2.39 0.25; O 121: 2.09 -1.72 -1.82; Ga 53: 0.30 -2.18 -2.42; O 124: -1.16 2.93 1.19; O 157: -1.58 -1.58 -2.52; In 11: 3.08 0.25 -2.10; O 119: -3.68 -0.83 -0.57; In 0: 3.21 1.37 1.68; In 28: -2.93 -1.23 3.06; In 17: -0.63 -4.27 0.28", "about_this_form": ["In r²SCAN this form's highest filled level lies over the conduction edge or within 0.6 eV of it, so in a larger cell the band may take its electrons."], "electrons": "one more than O²⁻, OH⁻, H⁻ and H₂ need", "energy_over_the_mean_of_the_two_neighbouring_charges'_forms_in_HSE06_in_dft,_which_is_positive_if_this_form_is_never_the_stable_one_eV": 0.3, "spin's_spread": {"r²SCAN": 0.067, "LAK": 0.059, "HSE06": 0.051}, "atom_with_the_most_spin_in_its_sphere": {"r²SCAN": "In 25", "LAK": "In 25", "HSE06": "In 25"}, "nuclei,_which_are_any_H_and_the_atoms_with_the_most_spin_or_contact_density": [{"nucleus": "¹¹⁵In of atom 25", "neighbours": "O at 2.08, 2.12, 2.15 and 2.28 Å; nearest metal Ga at 3.06 Å", "from_the_defect_Å": 1.82, "in_the_perfect_film": "O at 2.02, 2.06, 2.12, 2.17 and 2.22 Å; nearest metal Ga at 3.00 Å", "moved_from_there_Å": 0.4, "spin_in_s,_p_and_d": {"r²SCAN": "0.101 0.061 0.004", "LAK": "0.111 0.071 0.002", "HSE06": "0.122 0.063 0.006"}, "isotropic_coupling_MHz": {"r²SCAN": 3151, "LAK": 3250, "HSE06": 3475}, "principal_values_MHz": {"r²SCAN": [3087, 3089, 3277], "LAK": [3177, 3179, 3394], "HSE06": [3405, 3406, 3614]}}, {"nucleus": "¹⁷O of atom 158", "neighbours_(and_how_many_O_each_metal_has)": "Ga at 1.89 Å (4 O), Ga at 1.91 Å (4 O), In at 2.17 Å (5 O)", "from_the_defect_Å": 3.03, "in_the_perfect_film": "Ga at 1.86 Å (4 O), Ga at 1.87 Å (4 O), In at 2.19 Å (6 O)", "moved_from_there_Å": 0.12, "spin_in_s,_p_and_d": {"r²SCAN": "0.010 0.045 0.000", "LAK": "0.011 0.051 0.000", "HSE06": "0.011 0.046 0.000"}, "isotropic_coupling_MHz": {"r²SCAN": -94, "LAK": -100, "HSE06": -102}, "principal_values_MHz": {"r²SCAN": [-85, -85, -112], "LAK": [-91, -91, -119], "HSE06": [-92, -93, -122]}}, {"nucleus": "¹¹⁵In of atom 18", "neighbours": "O at 2.10, 2.13, 2.17, 2.17 and 2.19 Å; nearest metal In at 3.16 Å", "from_the_defect_Å": 2.13, "in_the_perfect_film": "O at 2.06, 2.07, 2.19, 2.21, 2.23 and 2.25 Å; nearest metal Ga at 3.20 Å", "moved_from_there_Å": 0.1, "spin_in_s,_p_and_d": {"r²SCAN": "0.022 0.016 0.008", "LAK": "0.022 0.017 0.008", "HSE06": "0.026 0.018 0.008"}, "isotropic_coupling_MHz": {"r²SCAN": 658, "LAK": 617, "HSE06": 715}, "principal_values_MHz": {"r²SCAN": [633, 635, 706], "LAK": [588, 590, 672], "HSE06": [688, 689, 769]}}, {"nucleus": "¹⁷O of atom 150", "neighbours_(and_how_many_O_each_metal_has)": "In at 2.05 Å (5 O), In at 2.10 Å (5 O), In at 2.12 Å (4 O)", "from_the_defect_Å": 2.32, "in_the_perfect_film": "In at 2.07 Å (5 O), In at 2.17 Å (5 O), In at 2.32 Å (6 O), In at 2.33 Å (6 O)", "moved_from_there_Å": 0.91, "spin_in_s,_p_and_d": {"r²SCAN": "0.010 0.032 0.000", "LAK": "0.009 0.036 0.000", "HSE06": "0.011 0.031 0.000"}, "isotropic_coupling_MHz": {"r²SCAN": -88, "LAK": -88, "HSE06": -98}, "principal_values_MHz": {"r²SCAN": [-81, -82, -100], "LAK": [-82, -82, -101], "HSE06": [-91, -91, -111]}}, {"nucleus": "¹¹⁵In of atom 28", "neighbours": "O at 2.10, 2.13, 2.15, 2.22 and 2.23 Å; nearest metal Ga at 2.99 Å", "from_the_defect_Å": 4.42, "in_the_perfect_film": "O at 2.07, 2.12, 2.13, 2.23 and 2.24 Å; nearest metal Ga at 2.98 Å", "moved_from_there_Å": 0.09, "spin_in_s,_p_and_d": {"r²SCAN": "0.011 0.006 0.001", "LAK": "0.011 0.007 0.001", "HSE06": "0.012 0.007 0.001"}, "isotropic_coupling_MHz": {"r²SCAN": 342, "LAK": 300, "HSE06": 324}, "principal_values_MHz": {"r²SCAN": [335, 335, 355], "LAK": [293, 293, 314], "HSE06": [316, 316, 338]}}, {"nucleus": "¹¹⁵In of atom 17", "neighbours": "O at 2.09, 2.10, 2.16, 2.19 and 2.23 Å; nearest metal In at 3.12 Å", "from_the_defect_Å": 4.32, "in_the_perfect_film": "O at 2.13, 2.16, 2.21, 2.25, 2.28 and 2.32 Å; nearest metal Ga at 3.21 Å", "moved_from_there_Å": 1.0, "spin_in_s,_p_and_d": {"r²SCAN": "0.006 0.002 0.000", "LAK": "0.006 0.002 0.000", "HSE06": "0.006 0.002 0.000"}, "isotropic_coupling_MHz": {"r²SCAN": 202, "LAK": 169, "HSE06": 177}, "principal_values_MHz": {"r²SCAN": [199, 200, 206], "LAK": [167, 167, 174], "HSE06": [174, 175, 182]}}], "ESR_pattern's_standard_deviation_mT": {"whole": {"r²SCAN": 333.8, "LAK": 341.9, "HSE06": 366.8}, "without_the_nucleus_that_adds_most": {"r²SCAN": 82.6, "LAK": 74.8, "HSE06": 85.3}}, "run_times": ["r²SCAN single point with spin, and hyperfine couplings, in VASP (170 atoms): 3,351 s on 16 vCPUs (AMD EPYC).", "LAK single point with spin, and hyperfine couplings, in VASP (170 atoms): 2,481 s on 16 vCPUs (Intel Xeon).", "HSE06 single point with spin, and hyperfine couplings, in VASP (170 atoms): 4,929 s on 32 vCPUs (AMD EPYC)."]}